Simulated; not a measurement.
{"formula": "Sr4RhI3", "space_group": "P2/c", "property": "plasma frequency and Fermi velocity", "method": {"name": "r²SCAN+rVV10", "program": "The DFT code and BoltzTraP2 26.3.1", "known_error": "In our tests on 28 metals, its plasma frequencies missed the measured ones by 13% in the median and were mostly too high, most of all in the magnets Fe and FeSn, at 1.7 and 2.6 times the measured."}, "notes": ["BoltzTraP2 interpolated the bands from 782 irreducible k-points. The sums over the Fermi surface are at 300 K, without spin–orbit coupling. The plasma frequency is Drude's, unscreened. All electrons are taken to have one mean free path λ, which isn't calculated. Correlations that make electrons heavier are left out."], "values": {"plasma_frequency_eV": 1.01, "rms_fermi_velocity_1e5_m_per_s": 2.1, "resistivity_times_mean_free_path_1e-16_ohm_m2": 110, "lowest_plasma_frequency_eV": 0.89, "highest_plasma_frequency_eV": 1.21, "resistivity_times_mean_free_path_along_best_axis_1e-16_ohm_m2": 87.5, "resistivity_times_mean_free_path_along_worst_axis_1e-16_ohm_m2": 133}, "structure": {"cell": {"a": 8.519, "b": 9.601, "c": 7.76, "beta": 108.53}, "sites": [["Sr", "4g", 0.1983, 0.1009, 0.4907], ["Sr", "4g", 0.2138, 0.3212, 0.957], ["Rh", "2e", 0, 0.8856, 0.25], ["I", "2e", 0, 0.3998, 0.25], ["I", "2f", 0.5, 0.1276, 0.25], ["I", "2f", 0.5, 0.6029, 0.25]], "relaxed_in": "r²SCAN+rVV10", "starting_structure": "a calculated one from the Alexandria database"}, "ground_state": {"method": "r²SCAN+rVV10", "program": "dft", "energy_above_hull_meV_per_atom": 25, "magnetic_order": "none"}, "notes_on_the_results": {"notes": ["The plasma frequency is 1.21 eV at 14° from [10−1], 0.91 along b and 0.89 at 8° from [101], with a root mean square of 1.01. On their own k-mesh, these sums have 0.33 states per eV and atom at the Fermi level.", "The resistivity times λ is 87.5 × 10⁻¹⁶ Ω m² at 5° from [10−1], 119 along [101] and 133 along b, with a harmonic mean of 110."]}, "run_times": {"this_property": ["r²SCAN+rVV10 single point with band energies, 7 runs (16 atoms, 72 k-points): from 39 s (bands at 48 k-points) to 2.3 min (bands at 782 k-points) on 16 vCPUs (Intel Xeon), summing to 8.9 min.", "BoltzTraP2, band interpolation and Boltzmann transport, 4 runs (16 atoms, 5 bands): from 2 s (48 irreducible k-points) to 3 s (782 irreducible k-points) on 4 vCPUs (Intel Xeon), summing to 9 s.", "Together these used 2.4 vCPU-hours."]}}